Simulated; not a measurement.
{"material": "amorphous AlScO₃ on 4H-SiC", "family": "amorphous insulators on GaN and silicon carbide", "design": {"channel": "4H-SiC", "host": "Al", "guest": "Sc", "share": 0.5, "nitrogen": 0}, "what": "one cell of amorphous AlScO₃", "formula": "Al23Sc23O69", "method": "Quenched from the melt with the learned potential PET-MAD, which also gave the vibrations, and relaxed with its cell in r²SCAN (our DFT code). The gap with vibrations is from one snapshot, so its difference from the gap at rest is noisy. A gap is at Γ. It passes over one filled level for every 20 anions, and up to as many empty ones that are spread over fewer than ten atoms. Our DFT code is version 0.2.0, and VASP is version 6.6.1, in our patched build r10. PET-MAD gives forces in two ways, as the gradient of its energy and by a quicker direct prediction, which needn't agree with it. This cell was quenched with the gradient, and the glasses in the method's own check against measurements with the direct forces. The optical permittivity is from r²SCAN in VASP.", "check_against_measurements": {"summary": "Barriers for holes were compared with 18 photoemission values from three groups, mostly of simple oxides on GaN. A change of insulator within one group's values was 0.63 eV off, against 1.03 eV for predicting no change, but among the metal oxides alone it was hardly better than predicting no change. Barriers for electrons failed the same check (1.6 eV off, no better than no change), and oxynitrides, the interface's own dipole and the other properties are unchecked.", "properties": {"barrier for holes": {"bar": "missed, with an error in a change of 0.63 eV, where 0.5 was allowed and predicting no change gives 1.03", "least_change_taken_as_resolved": "0.65 eV"}}, "failed": {"barrier for electrons": "an error in a change of 1.63 eV, against a bar of 0.50 and 1.60 for predicting no change"}}, "known_limit": "Against 12 measured cases on GaN and SiC, ten of this method's conduction edges were within about 0.8 eV, as often high as low. MgO's was about 3 eV too low, and that of an oxide of Al and Ti 1.5 eV too high. So a change in the barrier for electrons between insulators was no better than predicting none.", "caveats": ["By our own rule, a cell is partly crystallised if its cations' strongest Bragg peak is over half a perfect crystal's. Glassy ones have 0.15 to 0.4 of it, and some lie between.", "The hybrid's gaps of these glasses can miss those of real films by about 2 eV either way. Silica's is 9.9 eV against a measured 8.9 (Afanas'ev and Stesmans, 2000), and MgO's barriers on GaN are 2.3 eV for holes and 0.1 for electrons, against a measured 1.2 and 2.8 (Supardan and colleagues, 2019)."], "quench_ps": 13.8, "partly_crystallised": false, "density_g_cm3": 3.339, "optical_permittivity_zz": 3.483, "gap_ev": {"r2scan": 4.454, "hse06": 5.602, "dielectric_dependent_pbe0": 6.712, "dielectric_dependent_pbe0_with_vibrations": 6.394}, "cations": {"Al": {"anions_around": 4.435, "median_bond_angstrom": 1.791}, "Sc": {"anions_around": 5.826, "median_bond_angstrom": 2.123}}, "largest_force_left_ev_angstrom": 0.047, "structure_from_learned_potential": {"lattice_angstrom": [[11.118, 0.0, 0.0], [0.0, 11.118, 0.0], [0.0, 0.0, 11.118]], "sites_fractional": [["Sc", 0.098, 0.9152, 0.891], ["Al", 0.8371, 0.1754, 0.6153], ["Al", 0.7002, 0.3964, 0.0885], ["Al", 0.4601, 0.2366, 0.2108], ["Sc", 0.339, 0.8097, 0.0175], ["O", 0.3003, 0.6845, 0.1614], ["O", 0.3432, 0.7075, 0.4277], ["O", 0.5321, 0.1987, 0.3801], ["Sc", 0.4378, 0.3585, 0.9429], ["Sc", 0.389, 0.274, 0.4618], ["O", 0.3509, 0.4418, 0.7988], ["O", 0.5262, 0.5523, 0.2894], ["Al", 0.827, 0.1404, 0.1611], ["O", 0.5868, 0.936, 0.1849], ["O", 0.0262, 0.0883, 0.4501], ["O", 0.9791, 0.2332, 0.6487], ["O", 0.7056, 0.9227, 0.4427], ["O", 0.9554, 0.073, 0.2183], ["O", 0.0903, 0.3842, 0.3343], ["Al", 0.6924, 0.5639, 0.3116], ["O", 0.9354, 0.6597, 0.9658], ["Sc", 0.0491, 0.9755, 0.593], ["Al", 0.6311, 0.792, 0.1589], ["Al", 0.0151, 0.9308, 0.1874], ["O", 0.7527, 0.0524, 0.0477], ["O", 0.3976, 0.954, 0.4186], ["Sc", 0.9838, 0.4262, 0.6802], ["O", 0.7375, 0.7855, 0.0376], ["O", 0.7032, 0.5936, 0.81], ["Al", 0.1613, 0.3982, 0.9503], ["O", 0.7778, 0.3928, 0.9396], ["Sc", 0.0804, 0.2599, 0.4758], ["Al", 0.0875, 0.6512, 0.0095], ["O", 0.2392, 0.9885, 0.9919], ["O", 0.4662, 0.2533, 0.6329], ["O", 0.4007, 0.6811, 0.8845], ["O", 0.557, 0.0248, 0.7014], ["Sc", 0.4748, 0.5879, 0.4549], ["O", 0.9137, 0.1812, 0.9207], ["Sc", 0.806, 0.7611, 0.4368], ["O", 0.454, 0.8107, 0.6391], ["Al", 0.3498, 0.8405, 0.5213], ["O", 0.4607, 0.9285, 0.9285], ["Al", 0.781, 0.3954, 0.5149], ["Sc", 0.871, 0.6748, 0.1624], ["O", 0.9745, 0.9112, 0.0318], ["O", 0.207, 0.2424, 0.9182], ["O", 0.7508, 0.5279, 0.1602], ["O", 0.3639, 0.3425, 0.2772], ["Sc", 0.1928, 0.3399, 0.1981], ["Al", 0.4555, 0.4073, 0.682], ["O", 0.4158, 0.2025, 0.0421], ["O", 0.9691, 0.6009, 0.6772], ["O", 0.1232, 0.5991, 0.4469], ["O", 0.7612, 0.2378, 0.4936], ["O", 0.9344, 0.4146, 0.4932], ["Al", 0.6756, 0.2591, 0.3441], ["Sc", 0.8704, 0.0084, 0.3844], ["O", 0.2328, 0.6218, 0.668], ["O", 0.862, 0.0229, 0.5927], ["O", 0.5129, 0.7156, 0.089], ["O", 0.7372, 0.1731, 0.7345], ["O", 0.6084, 0.2941, 0.1835], ["O", 0.802, 0.9626, 0.8448], ["O", 0.973, 0.8301, 0.4958], ["Sc", 0.4262, 0.554, 0.1444], ["O", 0.6169, 0.8029, 0.8001], ["O", 0.3014, 0.4241, 0.0538], ["Al", 0.8196, 0.9139, 0.995], ["Sc", 0.1922, 0.722, 0.293], ["Al", 0.5736, 0.1829, 0.7419], ["O", 0.2441, 0.1811, 0.4365], ["O", 0.8794, 0.5993, 0.3452], ["O", 0.1781, 0.7701, 0.9551], ["O", 0.4254, 0.0791, 0.22], ["O", 0.8323, 0.292, 0.1239], ["O", 0.1452, 0.3872, 0.5991], ["Al", 0.289, 0.5914, 0.8137], ["Sc", 0.266, 0.0461, 0.3109], ["Al", 0.2631, 0.1385, 0.0284], ["Sc", 0.5368, 0.0488, 0.0417], ["O", 0.0585, 0.3789, 0.0718], ["O", 0.2025, 0.1641, 0.1729], ["O", 0.7819, 0.7711, 0.6369], ["Sc", 0.5853, 0.6755, 0.9277], ["O", 0.5263, 0.5378, 0.6345], ["O", 0.901, 0.8508, 0.2668], ["O", 0.5691, 0.3543, 0.7958], ["O", 0.7874, 0.412, 0.6708], ["O", 0.061, 0.655, 0.1706], ["O", 0.201, 0.8704, 0.5666], ["O", 0.1098, 0.039, 0.7572], ["Al", 0.7655, 0.1191, 0.8886], ["Al", 0.4933, 0.8971, 0.7716], ["Al", 0.9229, 0.3324, 0.9912], ["Sc", 0.624, 0.683, 0.6558], ["O", 0.552, 0.4738, 0.0199], ["O", 0.7411, 0.1208, 0.2941], ["O", 0.7091, 0.7218, 0.2705], ["O", 0.3622, 0.448, 0.5169], ["O", 0.6584, 0.6388, 0.4737], ["O", 0.6031, 0.1499, 0.9046], ["O", 0.0176, 0.8198, 0.751], ["Al", 0.7077, 0.4348, 0.8049], ["Al", 0.0024, 0.5084, 0.3849], ["O", 0.0209, 0.3765, 0.8522], ["O", 0.1678, 0.5521, 0.9111], ["Al", 0.2219, 0.5151, 0.5507], ["Sc", 0.8837, 0.7005, 0.7916], ["Sc", 0.0591, 0.1956, 0.8116], ["Sc", 0.0829, 0.727, 0.6026], ["Sc", 0.7279, 0.9388, 0.6747], ["Sc", 0.5604, 0.0063, 0.3505], ["O", 0.697, 0.4162, 0.3839], ["O", 0.1604, 0.9, 0.2516]]}, "structure_after_r2scan": {"lattice_angstrom": [[10.983, 0.082, -0.175], [0.082, 11.358, 0.134], [-0.175, 0.134, 11.001]], "sites_fractional": [["Sc", 0.0971, 0.916, 0.8941], ["Al", 0.8384, 0.175, 0.6166], ["Al", 0.7022, 0.3978, 0.0906], ["Al", 0.4613, 0.2348, 0.2114], ["Sc", 0.3443, 0.806, 0.0151], ["O", 0.3003, 0.6826, 0.1582], ["O", 0.3451, 0.7107, 0.4273], ["O", 0.5337, 0.1983, 0.3811], ["Sc", 0.4411, 0.3569, 0.9426], ["Sc", 0.3886, 0.2766, 0.458], ["O", 0.3478, 0.4407, 0.7976], ["O", 0.5229, 0.5525, 0.2863], ["Al", 0.8267, 0.1373, 0.1648], ["O", 0.5828, 0.9365, 0.1843], ["O", 0.0284, 0.0891, 0.4575], ["O", 0.9791, 0.2376, 0.6487], ["O", 0.7053, 0.9207, 0.4468], ["O", 0.956, 0.064, 0.2238], ["O", 0.0903, 0.3859, 0.3353], ["Al", 0.6914, 0.5637, 0.309], ["O", 0.9349, 0.6672, 0.9654], ["Sc", 0.0524, 0.9728, 0.6017], ["Al", 0.6286, 0.7966, 0.158], ["Al", 0.0132, 0.9253, 0.1888], ["O", 0.7535, 0.0509, 0.0487], ["O", 0.3961, 0.9545, 0.4199], ["Sc", 0.9836, 0.4298, 0.6785], ["O", 0.7364, 0.7888, 0.0399], ["O", 0.7067, 0.5931, 0.81], ["Al", 0.1609, 0.3995, 0.9493], ["O", 0.778, 0.3942, 0.9423], ["Sc", 0.0785, 0.2605, 0.4788], ["Al", 0.0899, 0.6522, 0.0102], ["O", 0.2405, 0.9898, 0.9966], ["O", 0.4657, 0.2571, 0.6334], ["O", 0.402, 0.6743, 0.8878], ["O", 0.5606, 0.0247, 0.6972], ["Sc", 0.4751, 0.5855, 0.4526], ["O", 0.9138, 0.1817, 0.9242], ["Sc", 0.8012, 0.758, 0.4366], ["O", 0.4582, 0.8128, 0.6398], ["Al", 0.3505, 0.8395, 0.5195], ["O", 0.461, 0.9279, 0.9241], ["Al", 0.7798, 0.3963, 0.5136], ["Sc", 0.8707, 0.677, 0.1624], ["O", 0.9747, 0.9108, 0.0316], ["O", 0.2071, 0.2445, 0.9192], ["O", 0.7506, 0.5292, 0.1587], ["O", 0.3662, 0.3407, 0.2758], ["Sc", 0.1919, 0.3372, 0.2009], ["Al", 0.4536, 0.4091, 0.6805], ["O", 0.4168, 0.2013, 0.0417], ["O", 0.9724, 0.603, 0.675], ["O", 0.1234, 0.5986, 0.4449], ["O", 0.7637, 0.2423, 0.4928], ["O", 0.9338, 0.4162, 0.491], ["Al", 0.6774, 0.2586, 0.3439], ["Sc", 0.8769, 0.0001, 0.3909], ["O", 0.2339, 0.6211, 0.6662], ["O", 0.8627, 0.0262, 0.5955], ["O", 0.5132, 0.7175, 0.0874], ["O", 0.738, 0.1791, 0.7339], ["O", 0.6084, 0.2949, 0.1819], ["O", 0.8005, 0.9659, 0.8429], ["O", 0.966, 0.8393, 0.4925], ["Sc", 0.4253, 0.5533, 0.1358], ["O", 0.621, 0.8001, 0.804], ["O", 0.3034, 0.4217, 0.0521], ["Al", 0.8172, 0.914, 0.9946], ["Sc", 0.1956, 0.7207, 0.2915], ["Al", 0.5737, 0.1807, 0.738], ["O", 0.2434, 0.1851, 0.4333], ["O", 0.8772, 0.6003, 0.3468], ["O", 0.1789, 0.7696, 0.9548], ["O", 0.4227, 0.0819, 0.2238], ["O", 0.8352, 0.2874, 0.1287], ["O", 0.1462, 0.3878, 0.6013], ["Al", 0.289, 0.5885, 0.8156], ["Sc", 0.261, 0.0471, 0.3133], ["Al", 0.2628, 0.1375, 0.0303], ["Sc", 0.534, 0.0486, 0.0382], ["O", 0.059, 0.3795, 0.0716], ["O", 0.1999, 0.1653, 0.1722], ["O", 0.7793, 0.7692, 0.6352], ["Sc", 0.5923, 0.672, 0.9313], ["O", 0.5238, 0.5398, 0.6376], ["O", 0.8982, 0.8432, 0.2601], ["O", 0.5696, 0.3575, 0.7975], ["O", 0.787, 0.4165, 0.6699], ["O", 0.062, 0.6515, 0.172], ["O", 0.2017, 0.8677, 0.5666], ["O", 0.1079, 0.0415, 0.762], ["Al", 0.7661, 0.1177, 0.8876], ["Al", 0.4992, 0.899, 0.7706], ["Al", 0.9225, 0.3286, 0.9934], ["Sc", 0.6194, 0.6835, 0.6575], ["O", 0.5532, 0.476, 0.0176], ["O", 0.7409, 0.1192, 0.2975], ["O", 0.7039, 0.7198, 0.2713], ["O", 0.3619, 0.4481, 0.5165], ["O", 0.6572, 0.6353, 0.4752], ["O", 0.6005, 0.1472, 0.9005], ["O", 0.0195, 0.8219, 0.746], ["Al", 0.7072, 0.4374, 0.8032], ["Al", 0.003, 0.5084, 0.3832], ["O", 0.0186, 0.375, 0.8517], ["O", 0.1648, 0.5531, 0.9108], ["Al", 0.2213, 0.5136, 0.5533], ["Sc", 0.8854, 0.7006, 0.7876], ["Sc", 0.0587, 0.1972, 0.8139], ["Sc", 0.0831, 0.7281, 0.5992], ["Sc", 0.728, 0.936, 0.6637], ["Sc", 0.5584, 0.0086, 0.3506], ["O", 0.6933, 0.4163, 0.3797], ["O", 0.161, 0.8964, 0.2554]]}, "run_times": ["r²SCAN and HSE06 on the channel's crystal in our DFT code (8 atoms): 8 s on 16 vCPUs (Intel Xeon).", "melt and quench of the insulator on the channel with PET-MAD, 10 runs (285 atoms): 828 to 1,966 s each on 16 vCPUs (AMD EPYC, Intel Xeon).", "r²SCAN relaxation of the stack in our DFT code, 10 runs (381 atoms): 165 to 398 s each on 16 vCPUs (AMD EPYC).", "melt, quench and vibrations of the glass with PET-MAD, on its energy's gradient, 6 runs (115 atoms): 4,262 to 4,514 s each on 4 vCPUs (AMD EPYC).", "r²SCAN relaxation of the glass in our DFT code, 6 runs (115 atoms): 136 to 219 s each on 16 vCPUs (AMD EPYC, Intel Xeon).", "levels of the glass in our DFT code, once with HSE06 and twice with dielectric-dependent PBE0, 6 runs (115 atoms): 196 to 731 s each on 16 vCPUs (AMD EPYC, Intel Xeon)."]}